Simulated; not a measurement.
{"formula": "NaAgMnBr4", "space_group": "Imma", "property": "Bader charges", "method": {"name": "r²SCAN+U+rVV10 (U = 1.7 eV on Mn), with Bader's analysis of the density", "program": "our DFT code", "known_error": "In our tests on over 100 crystals, our DFT code's and VASP's mean charges of an element differed by 0.01 e in the median, and by about 0.3 e at most, in perchlorates, where our DFT code's match a calculation with all the electrons."}, "notes": ["Sites are numbered by element in the order of the structure's list, and are given only where an element's atoms differ by 0.05 e or more.", "A Bader charge is not an oxidation state: in a salt it's usually smaller, and in an alloy it also counts how the atoms share the space.", "Our own script averages the atoms' charges, and gives any maximum of the density on a bond between two like atoms of a non-metal or metalloid to those atoms.", "The remaining notes are on the crystal's structure and ground state.", "In our tests on five chlorides and bromides, the gap in r²SCAN with a U was up to 1.5 eV too narrow.", "r²SCAN+U+rVV10 can choose the wrong magnetic order, or give one to a crystal that really has none."], "values": {"mean_charges_e": {"Na": 0.87, "Ag": 0.54, "Mn": 1.32, "Br": -0.68}, "charges_of_unlike_sites_e": {"Br1": -0.71, "Br2": -0.66}, "mean_basin_volumes_Å3": {"Na": 9.2, "Ag": 20.1, "Mn": 15.4, "Br": 37.3}}, "structure": {"cell": {"a": 8.194, "b": 8.202, "c": 11.54}, "sites": [["Na", "4c", 0.25, 0.25, 0.25], ["Ag", "4a", 0, 0, 0], ["Mn", "4e", 0, 0.25, 0.6263], ["Br", "8h", 0, -0.0007, 0.7529], ["Br", "8i", 0.2457, 0.25, 0.9979]], "relaxed_in": "r²SCAN+U+rVV10 (U = 1.7 eV on Mn)", "starting_structure": "a calculated one from the Alexandria database"}, "ground_state": {"method": "r²SCAN+U+rVV10", "program": "our DFT code", "energy_above_hull_meV_per_atom": 49, "magnetic_order": "antiferromagnetic"}, "run_times": {"this_property": ["Our DFT code, r²SCAN+U+rVV10 single point with Bader charges (28 atoms, 64 k-points, spin-polarised): 92 s on 16 vCPUs (Intel Xeon)."]}}